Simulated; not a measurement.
{"step": "Ru(PhEt)(chd)* → Ru(cyclo[C(CH2CH2)CHCHCHCHCH])(chd)* + H*", "abbreviations": {"PhEt": "ethylbenzene, C8H10", "chd": "1,3-cyclohexadiene, C6H8"}, "face": "Ru(10-15)", "about": "Part of a network of reactions for the thermal atomic layer deposition of Ru on itself. The slab was cut from the crystal at rev-vdW-DF2's lattice (a = 2.711, c = 4.276 Å), and is 7.2 Å thick, with its lowest 50% of atoms held. It has narrow (0001) terraces, between steps of both close-packed sorts. In rev-vdW-DF2's tests of this slab with Cl, CO and an adatom, a finer k-mesh than the energies' moved an energy of adsorption by up to 0.01 eV (0.6%), a wider cell (where the site was the same) by 0.01 eV (0.6%), and more held layers by 0.13 eV (7.0%), where the percentages are of those energies' mean size.", "method": "Plane-wave PAW DFT in our DFT code. rev-vdW-DF2 made the structures and vibrations, from starts that learned potentials proposed, and r²SCAN+rVV10, optB88-vdW and RPBE are single points on those structures. optB88-vdW is close kin to rev-vdW-DF2, so their agreement shows little, and RPBE has no dispersion, so it binds large fragments too weakly. A star marks what is adsorbed. Each fragment is alone in its cell on a clean face, where a film that grows is crowded and rough. Energies are electronic, with no zero-point energy unless they say so. The slab is Ru100, with its lowest 50 atoms held, in a cell of 1.69 nm² by 25 Å, with a dipole correction. Its k-mesh is 2×2 shifted for structures and 2×2 shifted for energies, which are extrapolated from a Gaussian smearing of 0.2 eV. Each energy had a search for lower electronic states. rev-vdW-DF2's also tested for a magnet, and the other methods have spin only where it found one. Wavenumbers are with the slab held still, so by the reduced mass the stretch of a bond to one of its atoms is too low, by up to about half where that atom is much the lighter. Reactants and products are each at their lowest found, and apart, from runs that aren't among those timed here. For a metal complex that any cycle doses, a whole silane, H2, O2, O3 and N2O, that is only among the forms in which it lands from the gas. Free molecules and solids were relaxed in rev-vdW-DF2 too, in cells and meshes of their own, and each method has one cutoff for them and the slab. Atoms count as bonded within 1.22 times the sum of their covalent radii plus 0.1 Å, and hollows of different stacking aren't told apart.", "search": "The learned potential PET-MAD began 18 scans and 40 guesses with the bonds half made, and refined the lowest, which it also tried at 24 other places. Another learned potential climbed from 32 copies of the lowest tops. A second search began from a low pose of Ru(PhEt)(chd)* that DFT had relaxed, and DFT also tried pulling that apart. DFT tried 2 of the lowest paths, and a lower one may exist. Moves between sites and conformers are taken to be faster than the step. One calculator jumped between all these structures, which is the likely cause of any warning on its trajectory's energy.", "known_errors": ["Against 15 barriers of small molecules on Ru, Rh, Ir and NiAl, derived from measurements (three are those of functionals that match molecular beams, one of them RPBE), the mean absolute error was 0.41 eV (46% of the mean size) in rev-vdW-DF2, 0.50 (55%) in r²SCAN+rVV10, 0.35 (39%) in optB88-vdW and 0.16 (18%) in RPBE. On average rev-vdW-DF2 put the 7 from the gas 0.56 eV (77%) too low, the 5 splittings on the surface 0.29 eV (31%) too low and the 3 recombinations 0.28 eV (22%) too high. In rev-vdW-DF2, 29 differences between them of over 0.2 eV (0.87 on average) were 58% off, and 86% had the right sign. So rev-vdW-DF2 missed our pass mark (0.2 eV and 25%, with differences under 50% off and 85% right in sign). RPBE met it. Trends between faces are barely tested. No measured case had a halogen, a precursor or a large ligand, or was on Mo or a silicide.", "In all 26 whole reactions that were checked against tabulated enthalpies (of metal halides, carbonyls and RuO₄), all four methods put the way from the gaseous precursor to the film too far uphill, by a mean 1.6 to 1.9 eV a molecule (47% to 57% of the mean size). Their spread doesn't show this error, and how it's shared among the steps is unknown.", "A random 162 steps were searched again on PET-MAD alone, about three times as hard and from another seed. In rev-vdW-DF2 its top was over 0.1 eV lower (about 14% of a typical barrier) in 24, and that much higher in 11. Only 10 of the lower ones were converged saddles that lead to the products, and those were at most 0.5 eV lower.", "As a test of the program alone, VASP made r²SCAN+rVV10 single points on the same structures for 1099 steps of smaller fragments without spin. Its barriers differed from our DFT code's by a mean 0.004 eV (0.6% of their mean size), and by at most 0.03."], "outcome": "The top is a saddle that was converged on DFT's forces, with a negative curvature along its mode. DFT relaxations from its two sides gave the structures before and after it. Those could stop at 0.05 eV/Å, so either may be a shelf and no true minimum.", "top_above_the_reactants_eV": {"rev-vdW-DF2": 0.51, "r²SCAN+rVV10": 0.5, "optB88-vdW": 0.6, "RPBE": 0.62, "range": "0.12 eV, 22% of their mean size (0.10 eV without RPBE)"}, "top_above_the_free_molecule_eV": {"rev-vdW-DF2": -5.03, "r²SCAN+rVV10": -5.71, "optB88-vdW": -4.78, "RPBE": -1.8, "range": "3.91 eV, 90% of their mean size (0.93 eV without RPBE)", "signs": "agree"}, "reaction_energy_eV": {"rev-vdW-DF2": 0.1, "r²SCAN+rVV10": 0.0, "optB88-vdW": 0.13, "RPBE": 0.42, "range": "0.42 eV, 258% of their mean size (0.13 eV without RPBE)", "signs": "too near zero to tell"}, "rates": {"about": "By transition-state theory, at kT/h over the highest in free energy of the top and the two sides, with no tunnelling, diffusion or count of equivalent paths. Where two fragments meet, a constant is per site, and is to be multiplied by both coverages. The adsorbate's atoms vibrate harmonically on a rigid slab, with imaginary modes and those under 50 cm⁻¹ raised to that, which understates the entropy of what is loosely bound.", "°C": [200, 300, 400], "forward": {"rev-vdW-DF2_zero_point_change_to_the_top_eV": -0.13, "rev-vdW-DF2_prefactor_over_the_top_at_300_°C_per_s": "1.5e+12", "log10_rate_constant_per_s": {"rev-vdW-DF2": [8.1, 8.9, 9.4], "r²SCAN+rVV10": [8.2, 8.9, 9.4], "optB88-vdW": [7.2, 8.1, 8.7], "RPBE": [7.0, 7.9, 8.6], "range": [1.2, 1.0, 0.8], "range_without_RPBE": [1.0, 0.8, 0.7]}}, "backward": {"rev-vdW-DF2_zero_point_change_to_the_top_eV": 0.03, "rev-vdW-DF2_prefactor_over_the_top_at_300_°C_per_s": "1.3e+12", "log10_rate_constant_per_s": {"rev-vdW-DF2": [7.4, 8.2, 8.8], "r²SCAN+rVV10": [6.4, 7.4, 8.1], "optB88-vdW": [6.8, 7.7, 8.4], "RPBE": [9.7, 10.1, 10.4], "range": [3.3, 2.7, 2.3], "range_without_RPBE": [1.0, 0.8, 0.7]}}, "from_the_gas": {"about": "Of an ideal gas that is trapped at every collision, and then either leaves or takes this step, on 15 sites a nm².", "collisions_per_site_and_s_at_10_Pa": [4800.0, 4300.0, 4000.0], "log10_chance_per_collision": {"rev-vdW-DF2": [0.0, 0.0, 0.0], "r²SCAN+rVV10": [0.0, 0.0, 0.0], "optB88-vdW": [0.0, 0.0, 0.0], "RPBE": [0.0, 0.0, 0.0], "range": [0.0, 0.0, 0.0], "range_without_RPBE": [0.0, 0.0, 0.0]}}}, "in_rev-vdW-DF2": {"apart": {"Ru(PhEt)(chd)*": "Ru to 5 Ru; C to 1 Ru (×8); C to 2 Ru", "Ru(cyclo[C(CH2CH2)CHCHCHCHCH])(chd)*": "Ru to 5 Ru; C to 1 Ru (×6); H to 1 Ru; C to 2 Ru", "H*": "H to 2 Ru"}, "along_the_path": {"before": {"eV_against_the_top_on_the_structures_mesh": -0.41, "parting_C2–H4_Å": 1.13, "bonded": "Ru to 5 Ru; C to 1 Ru (×8); C to 2 Ru"}, "top": {"eV_against_the_top_on_the_structures_mesh": 0.0, "parting_C2–H4_Å": 1.49, "bonded": "Ru to 5 Ru; C to 1 Ru (×9); H to 1 Ru; C to 2 Ru"}, "after": {"eV_against_the_top_on_the_structures_mesh": -0.47, "parting_C2–H4_Å": 2.83, "bonded": "Ru to 5 Ru; C to 1 Ru (×9); H to 3 Ru; C to 2 Ru"}}, "at_the_top": {"bonds_to_the_slab_Å": {"Ru1–Ru(s)": [2.54, 2.55, 2.61, 2.65, 2.66], "C2–Ru(s)": [2.3], "H4–Ru(s)": [1.7], "C9–Ru(s)": [2.15], "C10–Ru(s)": [2.3], "C12–Ru(s)": [2.19], "C14–Ru(s)": [2.25], "C16–Ru(s)": [2.18], "C18–Ru(s)": [2.27], "C20–Ru(s)": [2.14], "C22–Ru(s)": [2.44], "C32–Ru(s)": [2.31, 2.34]}, "own_bonds_Å": {"C2–C6": 1.53, "C6–C9": 1.51, "C9–C10": 1.43, "C10–C12": 1.45, "C12–C14": 1.42, "C14–C16": 1.48, "Ru1–H17": 1.99, "C9–C18": 1.43, "C16–C18": 1.48, "C20–C22": 1.44, "Ru1–C24": 2.14, "C22–C24": 1.45, "C24–C26": 1.53, "C26–C29": 1.54, "C20–C32": 1.45, "C29–C32": 1.53}, "bader_charge_e": -0.83, "bader_charges_e": {"Ru1": 0.19, "C2": -0.16, "C6": 0.07, "C9": -0.08, "C10": -0.1, "C12": -0.11, "C14": -0.1, "C16": -0.15, "C18": -0.12, "C20": -0.12, "C22": -0.13, "C24": -0.15, "C26": 0.05, "C29": 0.04, "C32": -0.2}, "work_function_eV": {"clean": 4.87, "with_it": 3.9}, "d_band_centre_of_the_bonded_atoms_when_clean_eV": -1.41, "largest_move_of_a_slab_atom_Å": 0.15, "wavenumbers_cm-1": "872i 71 83 93 101 114 118 138 162 178 199 215 249 260 276 296 308 314 336 344 391 416 442 479 505 511 518 545 558 573 601 691 713 730 769 778 787 804 814 831 849 862 865 867 889 906 918 922 951 988 993 1015 1038 1040 1057 1060 1075 1097 1109 1146 1162 1165 1179 1201 1239 1244 1246 1271 1303 1307 1317 1345 1359 1364 1379 1406 1408 1418 1428 1435 1441 1746 2563 2649 2836 2879 2902 2940 2941 2942 2952 2964 2971 2996 3005 3044 3051 3072 3078", "structure_Å": "Ru1 0.00 0.00 0.62; C2 -1.57 -5.66 2.32; H3 -1.38 -6.50 3.01; H4 -1.46 -6.77 1.34; H5 -0.65 -5.07 2.32; C6 -2.80 -4.90 2.82; H7 -3.71 -5.49 2.67; H8 -2.70 -4.76 3.92; C9 -2.99 -3.54 2.21; C10 -4.30 -2.95 2.09; H11 -5.17 -3.58 2.30; C12 -4.47 -1.51 2.16; H13 -5.38 -1.11 2.62; C14 -3.36 -0.66 1.93; H15 -3.38 0.38 2.27; C16 -2.06 -1.25 1.56; H17 -1.20 -0.69 2.05; C18 -1.92 -2.71 1.76; H19 -0.89 -3.08 1.85; C20 1.81 2.72 1.93; H21 2.72 3.31 1.99; C22 1.85 1.29 2.10; H23 2.84 0.82 2.18; C24 0.68 0.57 2.56; H25 0.92 -0.37 3.08; C26 -0.33 1.47 3.28; H27 0.14 1.80 4.23; H28 -1.24 0.91 3.56; C29 -0.71 2.71 2.47; H30 -1.47 2.45 1.70; H31 -1.19 3.45 3.12; C32 0.51 3.35 1.80; H33 0.57 4.47 1.93; Ru(s) -0.73 1.19 -1.50; Ru(s) 0.62 -1.30 -1.49; Ru(s) -2.02 -1.10 -0.61; Ru(s) 1.26 2.24 -0.07; Ru(s) 2.54 -0.17 -0.12; Ru(s) -1.95 -5.77 0.05; Ru(s) -3.28 -3.40 0.07; Ru(s) -4.59 -0.91 0.06; Ru(s) 0.05 4.63 -0.11"}}, "notes": ["Whatever has over nine atoms other than H is in a wider cell than the rest. Each energy is taken against its own cell's clean slab."], "doubts": ["Some of these results are doubtful; see the notes after them."], "notes_on_the_results": {"doubts": ["Ru(PhEt)(chd)* is 0.23 eV higher in rev-vdW-DF2 in the lowest pose found with no bond past the usual limit.", "Ru(PhEt)(chd)* has a ring that lies on the slab, and holds its Ru by only one carbon, so it's well on the way to splitting."]}, "run_times": ["a search for a fragment's poses with the learned potential PET-MAD (133 atoms): 1,886 s on 16 vCPUs (AMD EPYC).", "a search for a step's saddles with the learned potential PET-MAD, 2 runs (133 atoms): 989 to 1,005 s each on 16 vCPUs (AMD EPYC, Intel Xeon).", "rev-vdW-DF2 search for a saddle and its ends in our DFT code, with the learned potential PET-MAD choosing the steps, 5 runs (133 atoms): 824 to 6,292 s each on 16 vCPUs (AMD EPYC, Intel Xeon).", "rev-vdW-DF2 relaxation of a slab in our DFT code (100 atoms): 60 s on 16 vCPUs (AMD EPYC).", "rev-vdW-DF2 single point on a slab in our DFT code, with a search for lower electronic states, 3 runs (100 to 133 atoms): 44 to 872 s each on 16 vCPUs (AMD EPYC, Intel Xeon).", "r²SCAN+rVV10 single point on a slab in our DFT code, with a search for lower electronic states, 2 runs (100 to 133 atoms): 226 to 775 s each on 16 vCPUs (AMD EPYC, Intel Xeon).", "optB88-vdW single point on a slab in our DFT code, with a search for lower electronic states, 2 runs (100 to 133 atoms): 54 to 152 s each on 16 vCPUs (AMD EPYC, Intel Xeon).", "RPBE single point on a slab in our DFT code, with a search for lower electronic states, 2 runs (100 to 133 atoms): 59 to 150 s each on 16 vCPUs (Intel Xeon).", "searches for saddles and their ends with a learned potential, and not DFT (133 atoms): 30 s on one shared H100.", "rev-vdW-DF2 force constants of an adsorbate by finite differences in our DFT code, 6 runs (133 atoms): 1,388 to 4,126 s each on 16 vCPUs (AMD EPYC, Intel Xeon)."]}